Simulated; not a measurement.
{"formula": "Cs2NaYbCl6", "space_group": "Fm-3m", "property": "magnetic ground state among collinear orders", "method": {"name": "r²SCAN+rVV10", "program": "dft", "known_error": "On compounds of Ce, Yb and the actinides in our tests, it told rightly whether a magnet has a net moment or is an antiferromagnet in 29 of 41, and gave moments to 30 of 43 that have no magnetic order."}, "notes": ["The moments are spins alone, and a site's is that within a sphere whose radius is about 0.4 of its atom's shortest bond.", "The values with spin–orbit coupling rest on a further run, with no atom moved and the spins started along c. All the others leave it out.", "r²SCAN binds trivalent Yb too weakly, by about 0.6 eV for each Yb atom beyond its usual error, and divalent YbCl₂ by 0.4, in our tests against measurement. It also puts Yb's filled 4f levels too high, which narrows the gap of a compound of divalent Yb or closes it.", "Beside the open 4f shell of trivalent Ce, Eu or Yb, the gap in r²SCAN+rVV10 usually opens at the 4f levels, and was 4 to 8 times too narrow in our tests on five oxides.", "With spin–orbit coupling a gap in r²SCAN+rVV10 is usually too narrow, so it needn't be nearer the real one than the gap without."], "caution": "Some of these results are doubtful; see the notes after them.", "structure": {"cell": {"a": 10.569}, "sites": [["Cs", "8c", 0.25, 0.25, 0.25], ["Na", "4a", 0, 0, 0], ["Yb", "4b", 0.5, 0.5, 0.5], ["Cl", "24e", 0.2559, 0, 0]], "relaxed_in": "r²SCAN+rVV10", "starting_structure": "a calculated one from the Materials Project"}, "values": {"magnetic_order": "antiferromagnetic", "kind_of_order_is_decided_in_this_method": false, "net_moment_μB_per_formula_unit": 0.0, "site_moments_μB": {"Yb": [0.89, -0.89]}, "with_spin_orbit": {"sizes_of_spin_moments_μB": {"Yb": 0.82}}, "without_it_on_the_same_k_points": {"sizes_of_spin_moments_μB": {"Yb": 0.89}}, "list_of_orders_from_another_structure_or_filling": [{"order": "the ground state's order (spins opposed in all of the Yb–Yb pairs at 7.45 Å and none at 7.49 Å)", "energy_meV_per_magnetic_atom": -0.5}, {"order": "spins opposed in 2/3 of the Yb–Yb pairs at 7.45 Å and 2/3 at 7.49 Å", "energy_meV_per_magnetic_atom": -0.2}, {"order": "spins opposed in 1/3 of the Yb–Yb pairs at 7.45 Å and 2/3 at 7.49 Å", "energy_meV_per_magnetic_atom": -0.2}, {"order": "parallel spins", "energy_meV_per_magnetic_atom": 0}]}, "ground_state": {"method": "r²SCAN+rVV10", "program": "dft", "energy_above_hull_meV_per_atom": 0}, "notes_on_the_results": {"notes": ["By their coarse meshes of k-points, the list's energies can be several meV off.", "The runs in the list of orders had another structure, spin state or filling of the orbitals than the ground state, so their energies don't measure the coupling of its spins.", "The magnetic order is undecided, since the lowest states are too close to rank with confidence. One of them has a net moment of 1.0 μB per formula unit, and the values are for another. Spins are opposed in half of the Yb–Yb pairs at 7.47 Å and in all at 10.57 Å. The spins form alternating (111) layers, 6.1 Å apart. With its spins parallel, the net moment is 1.00 μB per formula unit, which counts the spin outside the spheres too. The spins lie 7.5 Å or more apart and hardly couple, so they would be paramagnetic at all but the lowest temperatures.", "This is the lowest state found from 12 collinear starts. The list's distances and energies, per Yb, are from rougher runs with fewer k-points, on one structure close to the final one. With the two compared states relaxed and with the full k-points, this state lies 0.5 meV per Yb below parallel spins. In the rougher runs, an opposed order at −0.5 meV per Yb has a gap in r²SCAN+rVV10 that is 0.09 eV wider than parallel spins'.", "Parallel spins gain 379 meV per Yb on leaving the crystal's symmetry, under which the electrons share a degenerate level's orbitals equally. That comes from filling some of those orbitals rather than others, together with the distortion, and mostly from the filling if the atoms hardly move. The comparison of the orders allows for it.", "Spin–orbit coupling, which the search of orders leaves out, splits an f shell's levels by itself, so the real crystal may gain nothing by distorting.", "A distortion to a lower symmetry strains the crystal by up to 0.5%, which is averaged out in the structure that is given."]}}